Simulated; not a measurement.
{"formula": "BaMg3In2", "space_group": "C2/m", "property": "electric field gradients and quadrupole couplings", "method": {"name": "r²SCAN", "program": "dft", "known_error": "In our tests on 74 crystals, 83 quadrupole couplings of various elements lay typically 10% from the measured ones, and within 25% four times in five, though small ones can be far off."}, "notes": ["The gradients are for atoms at rest. Vzz is the tensor's principal value of largest size. A coupling is the size of eQVzz/h, for the isotope's tabulated quadrupole moment Q (Stone, IAEA, INDC(NDS)-0833, 2021). A site's number counts its element's sites in the structure's order.", "Spin–orbit coupling is left out, which can move the gradients at and beside In. In our tests it moved some heavy elements' by next to nothing, and Bi's in Bi₂Se₃ by over half."], "caution": "Some of these results are doubtful; see the notes after them.", "structure": {"cell": {"a": 17.861, "b": 4.801, "c": 8.972, "beta": 114.78}, "sites": [["Ba", "4i", 0.1508, 0, 0.0718], ["Mg", "4i", 0.037, 0, 0.3679], ["Mg", "4i", 0.3162, 0, 0.5482], ["Mg", "4i", 0.4091, 0, 0.3303], ["In", "4i", 0.1888, 0, 0.6828], ["In", "4i", 0.4788, 0, 0.8292]], "relaxed_in": "r²SCAN", "starting_structure": "a calculated one from the Alexandria database"}, "values": {"sites": {"Ba": {"Vzz_1e21_V_per_m2": 2.1, "asymmetry": 0.86, "isotope": "137Ba", "quadrupole_coupling_size_MHz": 12.0, "highest_NQR_line_MHz": 6.69}, "Mg1": {"Vzz_1e21_V_per_m2": 1.13, "asymmetry": 0.28, "isotope": "25Mg", "quadrupole_coupling_size_MHz": 5.45, "highest_NQR_line_MHz": 1.61}, "Mg2": {"Vzz_1e21_V_per_m2": 0.29, "asymmetry": 0.38, "isotope": "25Mg", "quadrupole_coupling_size_MHz": 1.39, "highest_NQR_line_MHz": 0.406}, "Mg3": {"Vzz_1e21_V_per_m2": 1.46, "asymmetry": 0.43, "isotope": "25Mg", "quadrupole_coupling_size_MHz": 7.03, "highest_NQR_line_MHz": 2.04}, "In1": {"Vzz_1e21_V_per_m2": 3.75, "asymmetry": 0.29, "Vzz_axis": "at 55° to its shortest bond (to Mg)", "isotope": "115In", "quadrupole_coupling_size_MHz": 69.9, "highest_NQR_line_MHz": 11.6}, "In2": {"Vzz_1e21_V_per_m2": -1.9, "asymmetry": 0.62, "Vzz_axis": "at 85° to its shortest bond (to In)", "isotope": "115In", "quadrupole_coupling_size_MHz": 35.5, "highest_NQR_line_MHz": 5.73}}}, "ground_state": {"method": "r²SCAN", "program": "dft", "energy_above_hull_meV_per_atom": 16, "magnetic_order": "none"}, "notes_on_the_results": {"notes": ["At In2, a coarser mesh of k-points changes the gradient by 6%.", "By Löwdin's projections, In1's p orbital along the axis of Vzz holds 1.08 electrons, and the two across it 1.14 each on average; In2's p orbital along the axis of Vzz holds 1.05 electrons, and the two across it 1.00 each on average. These counts move charge from anions to cations, so they compare only between sites with like neighbours, and to about 0.03 electron. In our tests an imbalance of under 0.2 electron followed the gradient poorly.", "At Ba, Mg1, Mg2 and Mg3, a coarser mesh of k-points may change the gradient by up to a quarter, or by 0.04 × 10²¹ V/m² where it is small.", "Where the asymmetry is near 1, Vzz's sign and axis say little."]}, "run_times": {"this_property": ["r²SCAN single point with electric field gradients, 2 runs (12 atoms): 11 s (288 k-points) and 22 s (540 k-points) on 16 vCPUs (AMD EPYC).", "r²SCAN single point (12 atoms, 288 k-points): 20 s on 16 vCPUs (AMD EPYC).", "Together these used 14 vCPU-minutes."]}}